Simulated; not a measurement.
{"formula": "AgInW2O8", "space_group": "P2/c", "property": "infrared spectrum", "method": {"name": "r²SCAN, from the harmonic vibrations at Γ and the Born charges", "program": "dft", "known_error": "In our tests of r²SCAN on 200 measured infrared and Raman lines of 41 crystals, half of the frequencies were within 1.6% and nine in ten within 7%, soft ones worst, but no intensity was compared with a measurement."}, "notes": ["By symmetry, the optical modes are 17Ag + 19Bg, seen in Raman spectra alone; and 16Au + 17Bu, seen in infrared spectra alone.", "Only a few kinds of bond are examined in naming a mode's motion, so it may also stretch others.", "The lines are at their harmonic, transverse frequencies. Stability away from Γ wasn't calculated. Intensities are areas, averaged over directions and for a mole of the formula as it's written. A relative one has the largest as 100, and is null where symmetry forbids the line. Brackets give the direction of the field that is absorbed. Only the main shares of the kinetic energy are given.", "The values leave out spin–orbit coupling.", "The remaining notes are on the crystal's structure and ground state.", "r²SCAN puts Cu's and Ag's filled d levels too high, so such a compound's gap is typically 0.8 to 1.5 eV too narrow, and can close."], "caution": "Some of these results are doubtful; see the notes after them.", "values": {"infrared_active_lines": 33, "strongest_line_cm-1": 582, "its_intensity_km_per_mol": 1718, "total_intensity_km_per_mol": 11106, "highest_polar_longitudinal_frequency_cm-1": 947, "lines": [{"frequency_cm-1": 58, "symmetry": "Bg", "relative_intensity": null, "raman_active": true, "kinetic_energy": "W 70%, O 24%"}, {"frequency_cm-1": 63, "symmetry": "Ag", "relative_intensity": null, "raman_active": true, "kinetic_energy": "W 53%, Ag 29%"}, {"frequency_cm-1": 65, "symmetry": "Au (∥ b)", "relative_intensity": 0, "raman_active": false, "kinetic_energy": "Ag 68%, W 16%"}, {"frequency_cm-1": 72, "symmetry": "Bg", "relative_intensity": null, "raman_active": true, "kinetic_energy": "Ag 69%, W 19%"}, {"frequency_cm-1": 76, "symmetry": "Bu (⊥ b)", "relative_intensity": 0, "raman_active": false, "kinetic_energy": "Ag 82%"}, {"frequency_cm-1": 77, "symmetry": "Ag", "relative_intensity": null, "raman_active": true, "kinetic_energy": "Ag 64%, W 24%"}, {"frequency_cm-1": 97, "symmetry": "Bg", "relative_intensity": null, "raman_active": true, "kinetic_energy": "Ag 78%"}, {"frequency_cm-1": 102, "symmetry": "Au (∥ b)", "relative_intensity": 3, "raman_active": false, "kinetic_energy": "W 70%, Ag 16%"}, {"frequency_cm-1": 105, "symmetry": "Bg", "relative_intensity": null, "raman_active": true, "kinetic_energy": "Ag 44%, W 40%"}, {"frequency_cm-1": 118, "symmetry": "Bu (⊥ b)", "relative_intensity": 5, "raman_active": false, "kinetic_energy": "Ag 58%, O 20%"}, {"frequency_cm-1": 120, "symmetry": "Ag", "relative_intensity": null, "raman_active": true, "kinetic_energy": "W 68%, O 22%"}, {"frequency_cm-1": 131, "symmetry": "Bu (⊥ b)", "relative_intensity": 1, "raman_active": false, "kinetic_energy": "W 32%, In 28%, Ag 23%"}, {"frequency_cm-1": 134, "symmetry": "Ag", "relative_intensity": null, "raman_active": true, "kinetic_energy": "W 42%, In 36%, O 19%"}, {"frequency_cm-1": 134, "symmetry": "Au (∥ b)", "relative_intensity": 4, "raman_active": false, "kinetic_energy": "O 46%, In 37%, W 17%"}, {"frequency_cm-1": 153, "symmetry": "Bg", "relative_intensity": null, "raman_active": true, "kinetic_energy": "In 49%, O 43%"}, {"frequency_cm-1": 165, "symmetry": "Bg", "relative_intensity": null, "raman_active": true, "kinetic_energy": "O 42%, In 38%, W 20%"}, {"frequency_cm-1": 168, "symmetry": "Bu (⊥ b)", "relative_intensity": 4, "raman_active": false, "kinetic_energy": "O 61%, In 33%"}, {"frequency_cm-1": 170, "symmetry": "Bg", "relative_intensity": null, "raman_active": true, "kinetic_energy": "In 51%, W 40%"}, {"frequency_cm-1": 176, "symmetry": "Bu (⊥ b)", "relative_intensity": 0, "raman_active": false, "kinetic_energy": "W 59%, In 28%"}, {"frequency_cm-1": 180, "symmetry": "Au (∥ b)", "relative_intensity": 2, "raman_active": false, "kinetic_energy": "W 44%, O 37%, In 19%"}, {"frequency_cm-1": 182, "symmetry": "Ag", "relative_intensity": null, "raman_active": true, "kinetic_energy": "W 35%, O 33%, In 31%"}, {"frequency_cm-1": 206, "symmetry": "Ag", "relative_intensity": null, "raman_active": true, "kinetic_energy": "O 74%, W 18%"}, {"frequency_cm-1": 223, "symmetry": "Bu (⊥ b)", "relative_intensity": 2, "raman_active": false, "kinetic_energy": "O 77%"}, {"frequency_cm-1": 229, "symmetry": "Au (∥ b)", "relative_intensity": 0, "raman_active": false, "kinetic_energy": "W 55%, O 40%"}, {"frequency_cm-1": 232, "symmetry": "Ag", "relative_intensity": null, "raman_active": true, "kinetic_energy": "O 84%"}, {"frequency_cm-1": 238, "symmetry": "Bg", "relative_intensity": null, "raman_active": true, "kinetic_energy": "O 41%, W 38%, In 19%"}, {"frequency_cm-1": 240, "symmetry": "Bu (⊥ b)", "relative_intensity": 9, "raman_active": false, "kinetic_energy": "O 57%, In 35%"}, {"frequency_cm-1": 251, "symmetry": "Bu (⊥ b)", "relative_intensity": 41, "raman_active": false, "kinetic_energy": "O 81%"}, {"frequency_cm-1": 253, "symmetry": "Bg", "relative_intensity": null, "raman_active": true, "kinetic_energy": "O 91%"}, {"frequency_cm-1": 257, "symmetry": "Au (∥ b)", "relative_intensity": 0, "raman_active": false, "kinetic_energy": "O 95%"}, {"frequency_cm-1": 268, "symmetry": "Bu (⊥ b)", "relative_intensity": 47, "raman_active": false, "kinetic_energy": "O 80%, W 18%"}, {"frequency_cm-1": 269, "symmetry": "Ag", "relative_intensity": null, "raman_active": true, "kinetic_energy": "O 87%"}, {"frequency_cm-1": 277, "symmetry": "Au (∥ b)", "relative_intensity": 0, "raman_active": false, "kinetic_energy": "O 98%"}, {"frequency_cm-1": 286, "symmetry": "Bg", "relative_intensity": null, "raman_active": true, "kinetic_energy": "O 98%"}, {"frequency_cm-1": 292, "symmetry": "Ag", "relative_intensity": null, "raman_active": true, "kinetic_energy": "O 92%"}, {"frequency_cm-1": 321, "symmetry": "Bg", "relative_intensity": null, "raman_active": true, "kinetic_energy": "O 80%"}, {"frequency_cm-1": 325, "symmetry": "Bu (⊥ b)", "relative_intensity": 9, "raman_active": false, "kinetic_energy": "O 94%"}, {"frequency_cm-1": 326, "symmetry": "Au (∥ b)", "relative_intensity": 38, "raman_active": false, "kinetic_energy": "O 82%, W 17%"}, {"frequency_cm-1": 351, "symmetry": "Ag", "relative_intensity": null, "raman_active": true, "kinetic_energy": "O 96%"}, {"frequency_cm-1": 367, "symmetry": "Bg", "relative_intensity": null, "raman_active": true, "kinetic_energy": "O 90%"}, {"frequency_cm-1": 371, "symmetry": "Au (∥ b)", "relative_intensity": 1, "raman_active": false, "kinetic_energy": "O 96%"}, {"frequency_cm-1": 395, "symmetry": "Ag", "relative_intensity": null, "raman_active": true, "kinetic_energy": "O 99%"}, {"frequency_cm-1": 396, "symmetry": "Bu (⊥ b)", "relative_intensity": 9, "raman_active": false, "kinetic_energy": "O 92%"}, {"frequency_cm-1": 416, "symmetry": "Bg", "relative_intensity": null, "raman_active": true, "kinetic_energy": "O 89%"}, {"frequency_cm-1": 434, "symmetry": "Au (∥ b)", "relative_intensity": 35, "raman_active": false, "kinetic_energy": "O 96%"}, {"frequency_cm-1": 448, "symmetry": "Ag", "relative_intensity": null, "raman_active": true, "kinetic_energy": "O 97%"}, {"frequency_cm-1": 461, "symmetry": "Bu (⊥ b)", "relative_intensity": 8, "raman_active": false, "kinetic_energy": "O 96%"}, {"frequency_cm-1": 465, "symmetry": "Bg", "relative_intensity": null, "raman_active": true, "kinetic_energy": "O 95%"}, {"frequency_cm-1": 491, "symmetry": "Bg", "relative_intensity": null, "raman_active": true, "kinetic_energy": "O 99%", "motion": "stretches W–O"}, {"frequency_cm-1": 491, "symmetry": "Au (∥ b)", "relative_intensity": 19, "raman_active": false, "kinetic_energy": "O 97%"}, {"frequency_cm-1": 508, "symmetry": "Au (∥ b)", "relative_intensity": 6, "raman_active": false, "kinetic_energy": "O 99%", "motion": "stretches W–O"}, {"frequency_cm-1": 511, "symmetry": "Bu (⊥ b)", "relative_intensity": 62, "raman_active": false, "kinetic_energy": "O 95%", "motion": "stretches W–O"}, {"frequency_cm-1": 535, "symmetry": "Ag", "relative_intensity": null, "raman_active": true, "kinetic_energy": "O 98%", "motion": "stretches W–O"}, {"frequency_cm-1": 582, "symmetry": "Bu (⊥ b)", "relative_intensity": 100, "raman_active": false, "kinetic_energy": "O 96%", "motion": "stretches W–O"}, {"frequency_cm-1": 593, "symmetry": "Au (∥ b)", "relative_intensity": 49, "raman_active": false, "kinetic_energy": "O 96%", "motion": "stretches W–O"}, {"frequency_cm-1": 608, "symmetry": "Ag", "relative_intensity": null, "raman_active": true, "kinetic_energy": "O 94%", "motion": "stretches W–O"}, {"frequency_cm-1": 637, "symmetry": "Bg", "relative_intensity": null, "raman_active": true, "kinetic_energy": "O 97%", "motion": "stretches W–O"}, {"frequency_cm-1": 674, "symmetry": "Bu (⊥ b)", "relative_intensity": 47, "raman_active": false, "kinetic_energy": "O 92%", "motion": "stretches W–O"}, {"frequency_cm-1": 685, "symmetry": "Bg", "relative_intensity": null, "raman_active": true, "kinetic_energy": "O 98%", "motion": "stretches W–O"}, {"frequency_cm-1": 701, "symmetry": "Au (∥ b)", "relative_intensity": 4, "raman_active": false, "kinetic_energy": "O 98%", "motion": "stretches W–O"}, {"frequency_cm-1": 704, "symmetry": "Ag", "relative_intensity": null, "raman_active": true, "kinetic_energy": "O 96%", "motion": "stretches W–O"}, {"frequency_cm-1": 727, "symmetry": "Bu (⊥ b)", "relative_intensity": 92, "raman_active": false, "kinetic_energy": "O 96%", "motion": "stretches W–O"}, {"frequency_cm-1": 770, "symmetry": "Au (∥ b)", "relative_intensity": 9, "raman_active": false, "kinetic_energy": "O 95%", "motion": "stretches W–O"}, {"frequency_cm-1": 778, "symmetry": "Bg", "relative_intensity": null, "raman_active": true, "kinetic_energy": "O 95%", "motion": "stretches W–O"}, {"frequency_cm-1": 826, "symmetry": "Ag", "relative_intensity": null, "raman_active": true, "kinetic_energy": "O 95%", "motion": "stretches W–O"}, {"frequency_cm-1": 910, "symmetry": "Au (∥ b)", "relative_intensity": 21, "raman_active": false, "kinetic_energy": "O 96%", "motion": "stretches W–O"}, {"frequency_cm-1": 914, "symmetry": "Bg", "relative_intensity": null, "raman_active": true, "kinetic_energy": "O 96%", "motion": "stretches W–O"}, {"frequency_cm-1": 928, "symmetry": "Bu (⊥ b)", "relative_intensity": 18, "raman_active": false, "kinetic_energy": "O 93%", "motion": "stretches W–O"}, {"frequency_cm-1": 947, "symmetry": "Ag", "relative_intensity": null, "raman_active": true, "kinetic_energy": "O 92%", "motion": "stretches W–O"}]}, "structure": {"cell": {"a": 10.271, "b": 5.84, "c": 5.039, "beta": 90.84}, "sites": [["Ag", "2e", 0, 0.186, 0.25], ["In", "2f", 0.5, 0.1858, 0.25], ["W", "4g", 0.2597, 0.3223, 0.7549], ["O", "4g", 0.1476, 0.1319, 0.6197], ["O", "4g", 0.1714, 0.4051, 0.0622], ["O", "4g", 0.369, 0.3961, 0.4514], ["O", "4g", 0.3847, 0.1234, 0.8963]], "relaxed_in": "r²SCAN", "starting_structure": "a calculated one from the Materials Project"}, "ground_state": {"method": "r²SCAN", "program": "dft", "energy_above_hull_meV_per_atom": 0, "magnetic_order": "none"}, "notes_on_the_results": {"notes": ["The second strongest line, at 727 cm⁻¹, is 92% as strong as the strongest, so a small error could make them change places.", "The Born charges, as means over directions and each element's atoms, are 1.39 for Ag, 4.01 for In, 6.01 for W and −2.18 for O. A line's dipole needn't follow from the mean Born charges, since their principal values run from 4.65 to 7.38 for W and from −4.60 to −0.72 for O."]}, "run_times": {"this_property": ["r²SCAN DFPT Γ-point phonons, permittivity and Born charges with their ground state (24 atoms, 48 k-points, further k-points of its own for the field's response): 87 s on 16 vCPUs (AMD EPYC)."]}}